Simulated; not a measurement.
{"subject": "Diffusion of one Cu adatom at an A step (with a square microfacet) of Zn(0001)", "series": ["Adatoms at an A step (with a square microfacet) of Zn(0001), in which the adatom changes", "Cu adatoms at an A step (with a square microfacet) of metals' close-packed faces, in which the substrate's metal changes"], "substrate": "The cell has Zn₁₀₈ and one adatom, in 7.78 × 18.63 Å at 90°, and is 25.7 Å high. It was cut from the hcp crystal (a = 2.594 Å in r²SCAN+rVV10, and r²SCAN+rVV10's c/a of 1.881), with close-packed rows along x, and its lowest 54 atoms are held. The slab is the vicinal (1 0 -1 8) face, whose straight steps have no kinks and lie only four or five rows apart. The clean slab was relaxed in each semilocal method, also from one random shake, which found nothing lower by over 0.02 eV. No other reconstruction was tried, whatever the real face does.", "method": {"r²SCAN+rVV10": "Plane-wave PAW in the DFT code, with a cutoff of 450 eV (the middle of a smooth one), 4 × 2 k-points shifted off Γ, Gaussian smearing of 0.15 eV extrapolated to zero, and a dipole correction. Sites and saddles were run without spin, unless a test of each found a lower magnetic state. Each site and saddle is converged to 0.03 eV/Å on DFT's own forces, and each saddle's DFT curvature along its path is negative or nearly zero, unless a doubt says otherwise. Forces had an SCF tolerance of 1e-6 eV an atom, which is looser than the default. Each energy had the default, and the program's search for lower electronic states.", "PBEsol": "Converged in the same way at its own lattice constant (+0.1%), with a cutoff of 420 eV. Its points began at r²SCAN+rVV10's, and it had no search of its own for other sites or paths.", "RPBE": "Converged in the same way at its own lattice constant (+3.2%), with a cutoff of 420 eV. Its points began at r²SCAN+rVV10's, and it had no search of its own for other sites or paths.", "search": "The learned potential PET-MAD-S v1.6.0 and then PET-OMAD-S v1.0.0, corrected to this case's 50 r²SCAN+rVV10 points, proposed the structures. From 18 unlike places it found 5 sites and traced 4 paths between sites, and 1 exchange with one surface atom, of which DFT followed the lowest if it came within about 0.6 eV of the hops. Every energy here is DFT's, but which sites a saddle joins, and the stability of each point in other directions, rest on that corrected potential.", "left_out": "The energies have no zero-point or thermal part, and no spin–orbit coupling. The cell is neutral, and the surface has no defects but those named."}, "known_errors": ["Against 5 measured barriers along steps, r²SCAN+rVV10's median error is 35% (0.27 eV), and against 10 measured Ehrlich–Schwoebel barriers it is 0.15 eV (120% of their mean size), with 0.68 eV the worst. PBEsol's are 39% and 136%, and RPBE's 30% and 98%. Always guessing the median measured value would err by 18% and 0.05 eV (44%), so both miss our marks. It was noticed afterwards that one measured descent probably counts from a trap at the step's brink. Counted so, r²SCAN+rVV10's median error falls to 0.10 eV (85%), which still misses. Real steps have kinks, at which descent can be easier. On flat faces, mostly of metals, r²SCAN+rVV10's barriers have a median error of 26% against 87 measurements, which misses our mark of 20%.", "Against 26 measured adsorption energies of metal atoms, nearly all on metals, r²SCAN+rVV10's median error is 26% (0.53 eV; always guessing the measured median gives 15%), and it binds too strongly in 21. That misses our mark of 10%.", "A harder search from other starts, begun on another potential, was made for 7 random cases of this sort (1 slower one had not ended, and may do worse). It changed none of 27 barriers by over 0.03 eV, and 1 more had a value in only one of the searches. Rearranged structures are only met by chance, and it met one over 0.1 eV below the usual search's lowest in none of those cases.", "In 4 random cases at steps, one more layer with a finer k-mesh and more vacuum changed barriers by a mean of 0.02 eV (4% of their mean size) and at most 0.05 eV, and adsorption energies by a mean of 0.01 eV (1% or less of their mean size) and at most 0.01 eV. It changed one case's Ehrlich–Schwoebel barriers by more, from +0.09 to -0.06 eV by a hop, and from -0.07 to -0.16 by exchange. Wider terraces weren't tried. "], "meanings": "An adsorption energy is from the clean slab and the free atom, and is negative where the atom binds. The terrace's hop runs along the step, between the first and second rows behind the edge's own. A barrier for descending counts from the lowest site at the brink, or from the terrace's if the brink has none. An Ehrlich–Schwoebel barrier is the descent's saddle less that of the terrace's hop. In an exchange the adatom takes the place of an atom of the edge, and pushes it out to the step's foot. Exchange on the terrace and along the foot isn't covered, though on some (100) faces it is the terrace's easier move.", "doubts": ["Some of these results are doubtful; see the notes after them."], "energies_eV": {"barrier for hopping on the terrace": {"r²SCAN+rVV10": 0.078, "PBEsol": 0.058, "RPBE": 0.04}, "barrier for hopping along the step's foot": {"r²SCAN+rVV10": 0.375, "PBEsol": 0.35, "RPBE": 0.289}, "barrier for descending by a hop": {"r²SCAN+rVV10": 0.003, "PBEsol": 0.022, "RPBE": 0.013}, "Ehrlich–Schwoebel barrier, by a hop": {"r²SCAN+rVV10": -0.04, "PBEsol": -0.018, "RPBE": -0.033}, "barrier for descending by exchange": {"r²SCAN+rVV10": 0.003, "PBEsol": 0.005, "RPBE": 0.013}, "Ehrlich–Schwoebel barrier, by exchange": {"r²SCAN+rVV10": -0.04, "PBEsol": -0.035, "RPBE": -0.033}, "energy at the step's foot, from the terrace": {"PBEsol": -1.12, "RPBE": -0.942}, "adsorption energy at the step's foot": {"r²SCAN+rVV10": -3.581, "PBEsol": -3.545, "RPBE": -2.656}, "adsorption energy in the rearranged structure": {"r²SCAN+rVV10": -3.703}}, "agreement_between_methods": ["The barrier for hopping along the step's foot spans 0.086 eV among these 3 methods, or 25% of their mean size.", "The adsorption energy at the step's foot spans 0.925 eV among these 3 methods, or 28% of their mean size.", "Of descent by a hop and descent by exchange, the two lie within 0.02 eV in r²SCAN+rVV10, PBEsol and RPBE.", "They agree on the sign of each energy that more than one of them gives."], "rates_per_second": {"about": "At 25, 100, 250 and 400 °C, for crossing one copy of that saddle from the site that its barrier counts from, by transition-state theory with no tunnelling or recrossing. Every method takes r²SCAN+rVV10's prefactors, which treat the adatom alone, on a held slab, as a quantum harmonic oscillator. The prefactors haven't been checked against measurements, and an error of 0.1 eV in a barrier changes a rate 49-fold at 25 °C and 5.6-fold at 400 °C.", "hopping on the terrace": {"prefactor": "2.4e12, 2.4e12, 2.4e12, 2.4e12 (from vibrations of 2.0, 3.6 and 5.4 THz at the site, and 3.1 and 5.3 THz across the saddle)", "note": "The barrier is under 3 kT from 25 °C in PBEsol and RPBE, and from 100 °C in r²SCAN+rVV10. The motion is then no longer by separate hops, and the rate is only a scale.", "r²SCAN+rVV10": "1.1e11, 2.1e11, 4.2e11, 6.2e11", "PBEsol": "2.5e11, 3.9e11, 6.5e11, 8.7e11", "RPBE": "5.0e11, 6.8e11, 9.7e11, 1.2e12", "fastest_over_slowest": "4.4, 3.3, 2.3, 1.9"}, "hopping along the step's foot": {"prefactor": "3.7e12, 3.6e12, 3.6e12, 3.6e12 (from vibrations of 3.8, 4.4 and 4.8 THz at the site, and 4.3 and 5.1 THz across the saddle)", "r²SCAN+rVV10": "1.7e6, 3.1e7, 8.9e8, 5.6e9", "PBEsol": "4.4e6, 6.8e7, 1.5e9, 8.7e9", "RPBE": "4.8e7, 4.6e8, 6.0e9, 2.5e10", "fastest_over_slowest": "28, 15, 6.7, 4.4"}, "descending by a hop": {"prefactor": "2.0e12, 2.0e12, 2.0e12, 2.0e12 (from vibrations of 1.9, 3.7 and 5.5 THz at the site, and 3.6 and 5.5 THz across the saddle)", "note": "The barrier is under 3 kT from 25 °C in r²SCAN+rVV10, PBEsol and RPBE. The motion is then no longer by separate hops, and the rate is only a scale.", "r²SCAN+rVV10": "1.8e12, 1.8e12, 1.8e12, 1.9e12", "PBEsol": "8.4e11, 9.9e11, 1.2e12, 1.3e12", "RPBE": "1.2e12, 1.3e12, 1.5e12, 1.6e12", "fastest_over_slowest": "2.1, 1.8, 1.5, 1.4"}, "descending by exchange": {"prefactor": "2.0e12, 2.0e12, 2.0e12, 2.0e12 (from vibrations of 1.9, 3.7 and 5.5 THz at the site, and 3.6 and 5.5 THz across the saddle)", "note": "The barrier is under 3 kT from 25 °C in r²SCAN+rVV10, PBEsol and RPBE. The motion is then no longer by separate hops, and the rate is only a scale.", "r²SCAN+rVV10": "1.8e12, 1.8e12, 1.8e12, 1.9e12", "PBEsol": "1.6e12, 1.7e12, 1.8e12, 1.8e12", "RPBE": "1.2e12, 1.3e12, 1.5e12, 1.6e12", "fastest_over_slowest": "1.5, 1.4, 1.2, 1.2"}}, "sites_and_saddles_in_r²SCAN+rVV10": {"terrace site": {"nearest_neighbours_A": "2 Zn at 2.33, 2 Zn at 2.58", "distance_beyond_the_edge's_row_A": -4.39, "height_over_the_edge's_row_A": 1.92, "most_displaced_atom_of_the_slab": "Zn, by 0.31 Å", "adatom's_Bader_charge_e": -0.07, "adatom's_Hirshfeld_moment_muB": 0.0, "change_in_the_work_function_eV": -0.14, "atoms_around_the_adatom_A": "Cu 0.00 0.00 0.00; Zn 1.41 0.53 -1.77; Zn -1.42 0.53 -1.77; Zn -0.01 2.47 -0.74; Zn -0.01 -1.67 -1.97; Zn 2.60 -1.67 -2.14; Zn -2.61 -1.67 -2.14; Zn 2.61 2.59 -0.93; Zn -2.62 2.59 -0.94; Zn -0.01 0.38 -4.05; Zn 3.89 0.44 -1.50"}, "saddle on the terrace": {"energy_over_the_terrace_site_eV": 0.078, "nearest_neighbours_A": "1 Zn at 2.33, 2 Zn at 2.39", "distance_beyond_the_edge's_row_A": -3.05, "height_over_the_edge's_row_A": 1.96, "most_displaced_atom_of_the_slab": "Zn, by 0.29 Å", "adatom's_Bader_charge_e": -0.07, "adatom's_Hirshfeld_moment_muB": 0.0, "change_in_the_work_function_eV": -0.15, "adatom's_rough_share_of_the_motion_along_the_path": 0.64, "atoms_around_the_adatom_A": "Cu 0.00 0.00 0.00; Zn 0.00 -0.85 -2.17; Zn -1.35 1.40 -1.38; Zn 1.36 1.40 -1.38; Zn -2.58 -0.82 -1.81; Zn 2.59 -0.82 -1.81; Zn 0.00 3.54 -1.03; Zn 0.00 1.32 -3.80; Zn -1.32 -2.94 -2.53; Zn 1.32 -2.94 -2.53"}, "site at the brink": {"energy_over_the_terrace_site_eV": 0.034, "nearest_neighbours_A": "2 Zn at 2.32, 1 Zn at 2.55, 1 Zn at 2.63", "distance_beyond_the_edge's_row_A": -1.97, "height_over_the_edge's_row_A": 1.81, "most_displaced_atom_of_the_slab": "Zn, by 0.37 Å", "adatom's_Bader_charge_e": -0.06, "adatom's_Hirshfeld_moment_muB": 0.0, "change_in_the_work_function_eV": -0.15, "atoms_around_the_adatom_A": "Cu 0.00 0.00 0.00; Zn 1.42 0.28 -1.81; Zn -1.42 0.29 -1.81; Zn 0.00 2.34 -1.00; Zn 0.00 -1.93 -1.78; Zn -2.61 2.46 -1.13; Zn 2.61 2.46 -1.13; Zn -2.61 -1.93 -2.01; Zn 2.61 -1.93 -2.01; Zn 0.00 0.20 -4.03; Zn -3.89 0.25 -1.56"}, "saddle of the descent by a hop": {"energy_over_the_terrace_site_eV": 0.037, "nearest_neighbours_A": "2 Zn at 2.32, 1 Zn at 2.46", "distance_beyond_the_edge's_row_A": -1.72, "height_over_the_edge's_row_A": 1.79, "most_displaced_atom_of_the_slab": "Zn, by 0.35 Å", "adatom's_Bader_charge_e": -0.06, "adatom's_Hirshfeld_moment_muB": 0.0, "change_in_the_work_function_eV": -0.15, "adatom's_rough_share_of_the_motion_along_the_path": 0.67, "atoms_around_the_adatom_A": "Cu 0.00 0.00 0.00; Zn 1.41 0.02 -1.84; Zn -1.41 0.02 -1.84; Zn 0.00 2.20 -1.10; Zn 0.00 -2.16 -1.84; Zn 2.61 2.19 -1.16; Zn -2.62 2.20 -1.16; Zn 2.61 -2.18 -2.05; Zn -2.61 -2.18 -2.05; Zn 0.00 -0.05 -4.07"}, "site at the step's foot": {"nearest_neighbours_A": "2 Zn at 2.42, 2 Zn at 2.43, 1 Zn at 2.53", "distance_beyond_the_edge's_row_A": 2.12, "height_over_the_edge's_row_A": -0.27, "most_displaced_atom_of_the_slab": "Zn, by 0.28 Å", "adatom's_Bader_charge_e": -0.16, "adatom's_Hirshfeld_moment_muB": 0.0, "change_in_the_work_function_eV": 0.02, "atoms_around_the_adatom_A": "Cu 0.00 0.00 0.00; Zn 1.35 0.09 -2.01; Zn -1.35 0.09 -2.01; Zn 1.31 -2.04 -0.10; Zn -1.31 -2.04 -0.10; Zn 0.00 2.20 -1.24; Zn 0.00 -2.10 -2.57; Zn -2.60 2.22 -1.31; Zn 2.60 2.22 -1.31"}, "saddle along the step's foot": {"energy_over_the_terrace_site_eV": -0.78, "nearest_neighbours_A": "1 Zn at 2.31, 1 Zn at 2.39, 2 Zn at 2.58", "distance_beyond_the_edge's_row_A": 2.4, "height_over_the_edge's_row_A": -0.43, "most_displaced_atom_of_the_slab": "Zn, by 0.64 Å", "adatom's_Bader_charge_e": -0.1, "adatom's_Hirshfeld_moment_muB": 0.0, "change_in_the_work_function_eV": 0.01, "adatom's_rough_share_of_the_motion_along_the_path": 0.8, "atoms_around_the_adatom_A": "Cu 0.00 0.00 0.00; Zn 0.00 -0.20 -2.30; Zn 0.00 -2.39 0.06; Zn -1.29 1.91 -1.15; Zn 1.29 1.91 -1.15; Zn 2.55 -0.26 -1.43; Zn -2.54 -0.26 -1.44; Zn -2.58 -2.41 -0.04; Zn 2.58 -2.41 -0.04; Zn -1.30 -2.40 -2.47; Zn 1.30 -2.40 -2.47; Zn 0.00 4.07 -0.68"}, "rearranged structure": {"energy_over_the_terrace_site_eV": -1.277, "nearest_neighbours_A": "1 Zn at 2.47, 1 Zn at 2.49, 1 Zn at 2.50, 2 Zn at 2.54, 1 Zn at 2.55, 1 Zn at 2.63, 1 Zn at 2.69", "distance_beyond_the_edge's_row_A": -0.01, "height_over_the_edge's_row_A": -0.12, "most_displaced_atom_of_the_slab": "Zn, by 2.46 Å, with its neighbours 1 Cu at 2.47, 1 Zn at 2.47, 1 Zn at 2.56, 2 Zn at 2.64 Å", "adatom's_Bader_charge_e": -0.19, "adatom's_Hirshfeld_moment_muB": 0.0, "change_in_the_work_function_eV": 0.01, "atoms_around_the_adatom_A": "Cu 0.00 0.00 0.00; Zn 1.25 2.04 0.62; Zn -1.26 -2.14 -0.07; Zn 1.29 -2.14 -0.16; Zn 1.31 0.01 -2.17; Zn -1.30 0.00 -2.18; Zn -2.55 0.02 0.16; Zn 2.61 0.00 0.29; Zn -0.06 2.18 -1.57; Zn 0.00 -2.22 -2.67; Zn -2.60 2.17 -1.44; Zn 2.64 2.20 -1.62"}}, "clean_surface": {"work_function_eV": {"r²SCAN+rVV10": 4.3, "PBEsol": 4.27, "RPBE": 3.96}}, "free_atom": {"moment_muB": {"r²SCAN+rVV10": 1.0, "PBEsol": 1.0, "RPBE": 1.0}}, "notes_on_the_results": {"doubts": ["The search met a structure in which the atom has gone beneath the surface, or displaced or reacted with its atoms, and which is 0.12 eV lower in r²SCAN+rVV10. So any barriers are those of a metastable adatom. In r²SCAN+rVV10 that structure is the exchange's end."]}, "run_times": ["r²SCAN+rVV10 relaxation of a bulk metal in the DFT code (2 atoms): 10 s on 8 vCPUs (AMD EPYC).", "r²SCAN+rVV10 relaxation of a clean slab (108 atoms): 30 s on one H100.", "search for sites and paths on the learned potential PET-MAD-S v1.6.0 (109 atoms): 631 s on 8 vCPUs (Intel Xeon).", "r²SCAN+rVV10 single points that steer the search in the DFT code, 5 runs (109 atoms): 11 to 30 s each on one H100.", "search for sites and paths on the learned potential PET-OMAD-S v1.0.0, corrected to the DFT points so far, 4 runs (109 atoms): 180 to 466 s each on 8 vCPUs (AMD EPYC, Intel Xeon).", "r²SCAN+rVV10 points that settle a minimum, and its search for lower states, in the DFT code, 4 runs (109 atoms): 30 to 42 s each on one H100.", "r²SCAN+rVV10 points that settle a saddle, and its search for lower states, in the DFT code, 8 runs (109 atoms): 36 to 100 s each on one H100.", "r²SCAN+rVV10 single point of a clean slab, with the search for lower states, in the DFT code (108 atoms): 27 s on one H100.", "r²SCAN+rVV10 states of a free atom in the DFT code (1 atoms): 31 s on 8 vCPUs (AMD EPYC).", "r²SCAN+rVV10 single points for the adatom's vibrations in the DFT code, 6 runs (109 atoms): 26 to 31 s each on one H100.", "PBEsol relaxation of a bulk metal in the DFT code (2 atoms): 8 s on 8 vCPUs (AMD EPYC).", "PBEsol relaxation of a clean slab, 2 runs (108 atoms): 9 to 20 s each on one H100.", "PBEsol single point of a clean slab, with the search for lower states, in the DFT code (108 atoms): 20 s on one H100.", "PBEsol states of a free atom in the DFT code (1 atoms): 11 s on 8 vCPUs (AMD EPYC).", "PBEsol points that settle a minimum, and its search for lower states, in the DFT code, 4 runs (109 atoms): 25 to 28 s each on one H100.", "PBEsol points that settle a saddle, and its search for lower states, in the DFT code, 5 runs (109 atoms): 28 to 42 s each on one H100.", "RPBE relaxation of a bulk metal in the DFT code (2 atoms): 8 s on 8 vCPUs (AMD EPYC).", "RPBE relaxation of a clean slab, 2 runs (108 atoms): 11 to 21 s each on one H100.", "RPBE single point of a clean slab, with the search for lower states, in the DFT code (108 atoms): 20 s on one H100.", "RPBE states of a free atom in the DFT code (1 atoms): 11 s on 8 vCPUs (AMD EPYC).", "RPBE points that settle a minimum, and its search for lower states, in the DFT code, 4 runs (109 atoms): 30 to 51 s each on one H100.", "RPBE points that settle a saddle, and its search for lower states, in the DFT code, 5 runs (109 atoms): 37 to 51 s each on one H100."]}